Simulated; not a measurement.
{"formula": "ScTiAs", "space_group": "P4/nmm", "property": "orbital make-up of the electronic states", "method": {"name": "r²SCAN, with Löwdin's projections of the states", "program": "our DFT code", "known_error": "In our tests on 61 crystals, our DFT code and VASP agreed within 0.05 eV on a centre and 1 point on a share nine times in ten, but another choice of orbitals often changes a share by 10 to 60% of itself, and typically moves a centre by 0.1 eV, or by 0.3 for an early metal's d and 0.7 for a metal's p."}, "notes": ["Our DFT code projects the states on free atoms' orbitals, made orthogonal by Löwdin's method, and our own script averages over energy, so counts and shares are approximate.", "A shell's centre is the mean energy of the middle 80% of its filled states, over all its element's atoms, and its marks are the means around their 10% and 90% points. Its count includes its share of the bonds, so a formally empty shell has one too.", "Energies are from the Fermi level, and states are counted down to −17 eV. A shell may have gaps between its marks, so its centre is a mean and needn't be a level. Weight in a distant band can pull a mark far out, and the centre too.", "Densities of states are of both spins, and are converged to about 5%, except beside narrow peaks and in dips. Those at the Fermi level are averaged over about 0.1 eV, so beside a steep edge they take in its tail.", "The rest of the states lies in shells that aren't named, such as most elements' outer s, or in no orbital, as between the atoms. Most metals' empty p shells aren't projected on, so their neighbours' counts and shares take in part of that weight.", "The d shell of Sc is wide enough to take in part of the neighbours' states, so its weight in the filled states and at the Fermi level can be too high."], "caution": "The crystal's structure or ground state is in some doubt; see the notes after the results.", "structure": {"origin_choice": 2, "cell": {"a": 3.831, "c": 7.293}, "sites": [["Sc", "2c", 0.25, 0.25, 0.3542], ["Ti", "2a", 0.75, 0.25, 0], ["As", "2c", 0.25, 0.25, 0.7381]], "relaxed_in": "r²SCAN", "starting_structure": "a calculated one from the Alexandria database"}, "values": {"filled_shells": {"Sc 3d": {"electrons_per_atom": 2.0, "centre_eV": -1.91, "lower_mark_eV": -6.3, "upper_mark_eV": -0.2}, "Ti 3d": {"electrons_per_atom": 3.0, "centre_eV": -1.54, "lower_mark_eV": -4.4, "upper_mark_eV": -0.3}, "As 4s": {"electrons_per_atom": 1.5, "centre_eV": -11.83, "lower_mark_eV": -12.3, "upper_mark_eV": -10.6}, "As 4p": {"electrons_per_atom": 4.0, "centre_eV": -3.92, "lower_mark_eV": -5.3, "upper_mark_eV": -2.5}}, "states_at_the_fermi_level_per_eV_per_atom": 0.77, "mean_states_per_eV_per_atom_in_ranges_from_the_fermi_level": {"−1.5 to 0 eV": 0.85, "−0.3 to 0 eV": 0.84, "0 to 0.3 eV": 0.69, "0 to 1.5 eV": 0.71}, "shares_at_the_fermi_level_percent": {"Sc 3d": 47, "Ti 3d": 44, "As 4p": 2, "the rest": 8}, "states_at_the_fermi_level_per_eV_per_atom_of_its_element": {"Sc 3d": 1.08, "Ti 3d": 1.01, "As 4s": 0.005, "As 4p": 0.039}}, "ground_state": {"method": "r²SCAN", "program": "our DFT code", "energy_above_hull_meV_per_atom": 0, "magnetic_order": "antiferromagnetic", "kind_of_order_is_decided_in_this_method": false}, "notes_on_the_results": {"notes": ["Within 1.5 eV of the Fermi level the density of states, per eV and atom and averaged over about 0.1 eV, is highest (1.86) at −1.20 eV. It stays above half of that from −1.38 to −1.02 eV. Within 1.5 eV of the Fermi level it is lowest (0.27) at the lower end of that range.", "The remaining notes are on the crystal's structure and ground state.", "The magnetic order is undecided, since the lowest states are too close to rank with confidence. DFT often gives a metal weak moments that the real one lacks, so this one's may not be real."]}, "run_times": {"this_property": ["Our DFT code, r²SCAN single point with density of states (12 atoms, 225 k-points, 1,377-point k-mesh for the density of states, spin-polarised): 83 s on 16 vCPUs (AMD EPYC)."]}}